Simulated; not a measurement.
{"formula": "SrMnRhGe2", "space_group": "I-4m2", "property": "magnetic moments under pressure", "method": {"name": "r²SCAN, from cells of slightly less and more volume with the shape and atoms relaxed, at 0 K", "program": "dft", "known_error": "In our tests of r²SCAN on three strongly magnetic metals, the net moment's fall with pressure was within 12% of the measured one in two of them, but three times too small in YFe₂, and in 29 crystals whose d ln m/d ln V was 1 or more, another meta-GGA found no magnetic order in half, and typically differed by a factor of two in the rest."}, "notes": ["The remaining notes are on the crystal's structure and ground state.", "r²SCAN can give a metal moments that are too large, or that the real one lacks, and can choose the wrong order."], "caution": "The crystal's structure or ground state is in some doubt; see the notes after the results.", "values": {"log_moment_slope_with_log_volume": 0.55, "hydrostatic_bulk_modulus_GPa": 77.5}, "structure": {"cell": {"a": 4.173, "c": 11.057}, "sites": [["Sr", "2a", 0, 0, 0], ["Mn", "2c", 0, 0.5, 0.25], ["Rh", "2d", 0, 0.5, 0.75], ["Ge", "4e", 0, 0, 0.374]], "relaxed_in": "r²SCAN", "starting_structure": "a calculated one from the Alexandria database"}, "ground_state": {"method": "r²SCAN", "program": "dft", "energy_above_hull_meV_per_atom": 53, "magnetic_order": "antiferromagnetic"}, "notes_on_the_results": {"notes": ["With 2% less and more volume (steps of 0.02 in ln V), and the shape and atoms relaxed, in the same magnetic order, the pressure changes by +1.65 and −1.45 GPa, which is a bulk modulus of 77.5 GPa. Each 1% of volume changes a by 0.29% and c by 0.43%.", "The integral of the spin density's size, which is 0.89 μB per atom, changes by −1.14% when squeezed and by +1.04% when stretched, so d ln m/d ln V is 0.55.", "The remaining notes are on the crystal's structure and ground state.", "In its magnetic order, a distortion shifts atoms by up to 0.03 Å, which is averaged out in the structure that is given."]}, "run_times": {"this_property": ["r²SCAN relaxation in a fixed cell, 9 runs (20 atoms, 288 k-points, spin-polarised): from 95 s (3 steps) to 3.2 min (5 steps) on 16 vCPUs (AMD EPYC), summing to 19 min."]}}